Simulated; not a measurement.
{"formula": "Ca3Mn2O8", "space_group": "R-3m", "property": "electronic permittivity and Born charges", "method": {"name": "HSE06 perturbation theory, with the ions held, on the structure from r²SCAN+U (U = 1.7 eV on Mn), in its magnetic order and averaged over that order's domains", "program": "dft", "known_error": "In our tests of HSE06 on 15 magnetic insulators, beside four in which it gave no value or didn't finish, the electronic permittivity was typically 6% from the measured one, and no crystal's mean error was much over 10%, except in two compounds of Eu, whose values were 20 and 51% too high."}, "notes": ["The indices and the reflectance, at normal incidence, hold well below the gap and above the vibrations, and the polarisability is by Clausius and Mossotti's relation. A single permittivity is a mean over directions, and the single index and the reflectance follow from the mean electronic permittivity. The principal indices are listed lowest first, and the birefringence is their spread.", "Tensors have x along a and y in the plane of a and b, and a Born tensor is that of the atom at its site's listed position, with a row for each direction of the field. An element's sites are numbered in the structure's order.", "The remaining notes are on the crystal's structure and ground state.", "In our tests on oxides, the gap in r²SCAN with a U missed measured ones by 0.5 eV on average, and was about as often too wide as too narrow.", "r²SCAN+U can choose the wrong magnetic order, or give one to a crystal that really has none."], "caution": "Some of these results are doubtful; see the notes after them.", "structure": {"cell": {"a": 5.417, "c": 18.998}, "sites": [["Ca", "3a", 0, 0, 0], ["Ca", "6c", 0, 0, 0.2001], ["Mn", "6c", 0, 0, 0.4047], ["O", "6c", 0, 0, 0.3173], ["O", "18h", 0.1635, 0.8365, 0.1011]], "relaxed_in": "r²SCAN+U (U = 1.7 eV on Mn)", "starting_structure": "a guess, made by putting other elements into another crystal's structure, and relaxing or resizing it with learned potentials"}, "values": {"electronic_permittivity": 3.89, "refractive_index": 1.97, "principal_refractive_indices": [1.961, 1.977, 1.977], "birefringence": 0.016, "reflectance_below_the_gap": 0.107, "electronic_polarisability_Å3_per_formula_unit": 18.8, "electronic_permittivity_tensor": [[3.91, 0, 0], [0, 3.91, 0], [0, 0, 3.85]], "born_charges_e": [{"site": "Ca1", "mean": 2.56, "tensor": [[2.88, 0, 0], [0, 2.88, 0], [0, 0, 1.94]]}, {"site": "Ca2", "mean": 2.98, "tensor": [[2.64, 0, 0], [0, 2.64, 0], [0, 0, 3.64]]}, {"site": "Mn", "mean": 3.46, "tensor": [[3.41, 0, 0], [0, 3.41, 0], [0, 0, 3.57]]}, {"site": "O1", "mean": -1.77, "tensor": [[-1.04, 0, 0], [0, -1.04, 0], [0, 0, -3.23]]}, {"site": "O2", "mean": -1.98, "tensor": [[-2.58, 0.76, 0.51], [0.76, -1.71, -0.3], [0.49, -0.29, -1.65]]}]}, "ground_state": {"method": "r²SCAN+U", "program": "dft", "energy_above_hull_meV_per_atom": 102, "magnetic_order": "antiferromagnetic"}, "notes_on_the_results": {"notes": ["The structure's stability wasn't tested in HSE06. In r²SCAN+U a vibration at Γ is imaginary, at 120i cm⁻¹."]}, "run_times": {"this_property": ["HSE06 single point (26 atoms, 16 k-points, spin-polarised): 3.4 min on 16 vCPUs (AMD EPYC).", "HSE06 DFPT permittivity and Born charges with their ground state (26 atoms, 16 k-points, further k-points of its own for the field's response, spin-polarised): 4.5 min on 32 vCPUs (Intel Xeon).", "Together these used 3.3 vCPU-hours."]}}